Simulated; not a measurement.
{"formula": "Ca2VO4", "space_group": "I-42d", "property": "effective masses", "method": {"name": "r²SCAN+U without spin–orbit coupling or phonons, as the bare bands' conductivity masses, averaged over each edge's carriers at 300 K", "program": "The DFT code and BoltzTraP2 26.3.1"}, "notes": ["A carrier's mass is the harmonic mean over directions.", "The distance to the next band is the least at one k-point, among the states within 0.1 eV of the edge.", "The moments are held in their order, which a real crystal may have lost at 300 K. Another order, even of nearly the same energy, can halve or double a heavy mass.", "These masses can depend strongly on the U, and with the same U two codes differed by a quarter in one of our tests. Real carriers in such a crystal may hop as small polarons, which are left out.", "The remaining notes are on the crystal's structure and ground state.", "r²SCAN+U can choose the wrong magnetic order, or give one to a crystal that really has none.", "A U can give moments to a compound with one d electron that really has none, as it does the metal SrVO₃, and VO₂, whose ions really pair."], "caution": "Some of these results are doubtful; see the notes after them.", "values": {"electron_mass_mₑ": 4.3, "electron_masses_by_direction_mₑ": {"in the ab plane": 5.3, "along c": 3.0}, "electron_density_of_states_mass_mₑ": 3.7, "effective_density_of_conduction_states_at_300_K_per_cm3": 1.8e+20, "conduction_bottom_at": "Γ", "distance_to_the_next_conduction_band_of_its_spin_eV": 0.78, "hole_mass_mₑ": 30, "hole_masses_by_direction_mₑ": {"in the ab plane": 32, "along c": 26}, "hole_density_of_states_mass_mₑ": 16, "effective_density_of_valence_states_at_300_K_per_cm3": 1.7e+21, "valence_top_at": "Γ", "distance_to_the_next_valence_band_of_its_spin_eV": 2.71}, "structure": {"cell": {"a": 7.751, "c": 6.94}, "sites": [["Ca", "8d", 0.2878, 0.25, 0.125], ["V", "4a", 0, 0, 0], ["O", "16e", 0.0411, 0.2053, 0.888]], "relaxed_in": "r²SCAN+U (U = 1 eV on V)", "starting_structure": "a calculated one from the Alexandria database"}, "ground_state": {"method": "r²SCAN+U", "program": "dft", "energy_above_hull_meV_per_atom": 56, "magnetic_order": "antiferromagnetic"}, "notes_on_the_results": {"notes": ["The gap of these bands, 1.26 eV, is well under HSE06's, 2.84, but HSE06 can overstate the gaps of such compounds, so either may be the nearer.", "The remaining notes are on the crystal's structure and ground state.", "Another structure of this formula, one built by analogy with a form of Ca₂MnO₄, in space group I4_1/acd, lies 44 meV per atom below the crystal."], "on_the_method": {"known_error": "We have no test on magnets or on bands as narrow as its electrons' and holes', whose masses depend strongly on the functional and the U, and whose real carriers often hop as small polarons."}}, "run_times": {"this_property": ["r²SCAN+U single point with band energies, 4 runs (14 atoms, 192 k-points, spin-polarised): from 13 s (bands at 42 k-points) to 62 s (bands at 320 k-points) on 16 vCPUs (AMD EPYC), summing to 2.4 min.", "BoltzTraP2, band interpolation and Boltzmann transport (14 atoms, 4 bands, 90 irreducible k-points): 4 s on 4 vCPUs (AMD EPYC).", "Together these used 38 vCPU-minutes."]}}